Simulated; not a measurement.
{"formula": "YbPdSn2", "space_group": "Cmcm", "property": "electric field gradients and quadrupole couplings", "method": {"name": "r²SCAN", "program": "our DFT code", "known_error": "In our tests on 74 crystals, 83 quadrupole couplings of various elements lay typically 10% from the measured ones, and within 25% four times in five, though small ones can be far off."}, "notes": ["The gradients are for atoms at rest. Vzz is the tensor's principal value of largest size. A coupling is the size of eQVzz/h, for the isotope's tabulated quadrupole moment Q (Stone, IAEA, INDC(NDS)-0833, 2021).", "Spin–orbit coupling is left out, which can move the gradients at and beside Yb and Sn. In our tests it moved some heavy elements' by next to nothing, and Bi's in Bi₂Se₃ by over half.", "The gradient at Pd is what is left of large parts that cancel. In our repeats of gradients over 0.3 × 10²¹ V/m² that passed our other checks, our DFT code's and VASP's sizes differed by over a quarter at 3 of 36 sites of Pd and 12 of 55 of Pt.", "The remaining notes are on the crystal's structure and ground state.", "r²SCAN binds trivalent Yb too weakly, by about 0.6 eV for each Yb atom beyond its usual error, and divalent YbCl₂ by 0.4, in our tests against measurement. It also puts Yb's filled 4f levels too high, which narrows the gap of a compound of divalent Yb or closes it."], "caution": "Some of these results are doubtful; see the notes after them.", "structure": {"cell": {"a": 4.424, "b": 11.172, "c": 7.342}, "sites": [["Yb", "4c", 0, 0.0727, 0.25], ["Pd", "4c", 0, 0.8019, 0.25], ["Sn", "8f", 0, 0.3613, 0.042]], "relaxed_in": "r²SCAN", "starting_structure": "a measured one from the Crystallography Open Database"}, "values": {"sites": {"Yb": {"Vzz_1e21_V_per_m2": null}, "Pd": {"Vzz_1e21_V_per_m2": -1.74, "asymmetry": 0.77, "Vzz_axis": "along a", "isotope": "105Pd", "quadrupole_coupling_size_MHz": 27.8, "highest_NQR_line_MHz": 7.63}, "Sn": {"Vzz_1e21_V_per_m2": 13.9, "asymmetry": 0.6}}}, "ground_state": {"method": "r²SCAN", "program": "our DFT code", "energy_above_hull_meV_per_atom": 0, "magnetic_order": "none"}, "notes_on_the_results": {"notes": ["In 10²¹ V/m², Vzz comes out as −6.81 (asymmetry 0.60) at Yb. That isn't given as a value, since the f shell may be partly filled, and this calculation can't be relied on for which of its orbitals are filled.", "By Löwdin's projections, Pd's d orbitals hold 9.32 electrons, and dxy + dx²−y² − (dxz + dyz)/2 − dz² is +0.01, with z along the axis of Vzz. These counts move charge from anions to cations, so they compare only between sites with like neighbours, and to about 0.03 electron. A positive imbalance makes Vzz more positive, but uneven p orbitals, which aren't counted, often outweigh it.", "At Sn, a coarser mesh of k-points may change the gradient by up to a quarter, or by 0.04 × 10²¹ V/m² where it is small.", "The remaining notes are on the crystal's structure and ground state.", "Learned potentials relaxed some other structures of this formula and put them higher, and DFT didn't calculate them, so one may still be lower.", "Spin–orbit coupling takes the ground state's density of states at the Fermi level from 0.49 to 1.08 per eV per atom. So large a change may come from a sharp peak, and is then unreliable."]}, "run_times": {"this_property": ["Our DFT code, r²SCAN single point with electric field gradients, 2 runs (8 atoms): 19 s (960 k-points) and 46 s (2,240 k-points) on 16 vCPUs (AMD EPYC).", "Our DFT code, r²SCAN single point (8 atoms, 540 k-points): 52 s on 4 vCPUs (AMD EPYC).", "Together these used 21 vCPU-minutes."]}}